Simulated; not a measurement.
{"formula": "Pd5SbTe", "space_group": "P4/mmm", "property": "optical response and colour of a metal", "method": {"name": "r²SCAN", "program": "dft", "known_error": "In our tests on 21 metals, its reflectance near 633 nm missed the measured one by 4 percentage points in the median, but by 19 to 28 in copper, TiN and AuAl₂, and in an earlier test by 38 in VN."}, "notes": ["The spectrum is that of independent particles, without local fields or spin–orbit coupling. The free electrons' damping isn't calculated, but taken as 0.1 eV. The transitions between bands are smeared by 0.1 eV, and their lifetimes, which would smooth peaks and dips, are left out.", "A reflectance is a flat surface's at normal incidence, and the colour is that of its mirror reflection in daylight. They and ε are means over polarisations. The film is free-standing and has that mean ε, and the sunlight is AM1.5G. The sphere is far smaller than the wavelength, and a value for a range is a mean over photon energy.", "The lowest plasmon is taken as the first energy at which ε₁ rises through zero with an ε₂ under 2, or under 5 if that zero is sharp. The strongest peak of energy loss can lie far higher. Over 8 eV ε₁ often grazes zero, so the plasmon can be many eV wide, and another zero could have counted. Its energy hasn't been tested against measurement."], "structure": {"cell": {"a": 4.246, "c": 6.937}, "sites": [["Pd", "1a", 0, 0, 0], ["Pd", "4i", 0, 0.5, 0.2623], ["Sb", "1c", 0.5, 0.5, 0], ["Te", "1b", 0, 0, 0.5]], "relaxed_in": "r²SCAN", "starting_structure": "a calculated one from the Alexandria database"}, "values": {"unscreened_plasma_energy_of_free_electrons_eV": 5.38, "least_unscreened_plasma_energy_over_polarisations_eV": 4.89, "polarisation_of_plasmon_and_onset": "across c", "lowest_plasmon_eV": 14.96, "interband_onset_eV": null, "reflectance_percent": {"450 nm": 39, "550 nm": 45, "633 nm": 56, "650 nm": 57}, "permittivity_at_633_nm": {"ε1": -5.8, "ε2": 11}, "interband_ε2": {"0.5 eV": 47, "0.75 eV": 33, "1 eV": 20, "1.25 eV": 17, "1.5 eV": 17, "2 eV": 10, "3 eV": 10, "5 eV": 5.4}, "plasmonic_quality_−ε1/ε2_at_633_nm": 0.52, "colour_CIELAB": {"L*": 74, "a*": 5, "b*": 8, "C*": 9}, "sunlight_absorbed_by_an_opaque_piece_percent": 39, "daylight_through_a_10_nm_film_percent": 42, "width_of_hyperbolic_range_eV": 0.0, "absorption_of_a_small_sphere_in_water_um2_per_um3": {"400 to 700 nm": 23, "700 to 1350 nm": 6.9}, "mean_interband_ε2_from_800_to_2500_nm": 25}, "ground_state": {"method": "r²SCAN", "program": "dft", "energy_above_hull_meV_per_atom": 66, "magnetic_order": "none"}, "notes_on_the_results": {"notes": ["The free electrons' plasma energy is 5.38 eV (5.6 across c and 4.9 along c). The plasmon is given for light polarised across c, where the crystal conducts best. That polarisation's ε₁ first rises through zero at 2.23 eV, but with an ε₂ of 8.4 that is too damped to count as a plasmon. The lowest zero that is sharp, or has little loss, is the plasmon at 14.96 eV.", "Up to 8 eV, the mean ε₂ of the transitions between bands has a local peak of 6.8 at 6.0 eV. For light polarised across c, the ε₂ of the transitions between bands is already over 1 at 0.3 eV, the lowest energy that is looked at, so no onset is given. A clear window, in which it stays under 1 just above the plasmon, is looked for only where the plasmon lies under 5 eV.", "At 633 nm, by axis, ε is −3.5 + 9.5i across c and −10 + 14i along c. Depending on the polarisation, it reflects 51% across c and 66% along c, a contrast of 15 points.", "The absorption of a small sphere of it in water has no strong, clear peak between 0.5 and 5 eV, but rises to 59 μm² per μm³ by 5 eV. The sphere's plasmon needs ε₁ near −3.5 and a small ε₂.", "From 2.23 eV to 3.31 eV, ε₁ is negative for one polarisation and positive for another, and that is the widest of several such stretches. But to count as hyperbolic it has to be larger in size than ε₂ in both, and no such range is 0.05 eV wide. Within that stretch it comes nearest at 2.48 eV, where ε is 1.8 + 9.5i across c and −3.6 + 8.4i along c."]}, "run_times": {"this_property": ["r²SCAN single point with independent-particle optics (7 atoms, 490 k-points, 245-point k-mesh for the optics, 126 bands, k·p interpolation between the k-points): 81 s on 4 vCPUs (AMD EPYC)."]}}